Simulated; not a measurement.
{"formula": "C8H20Cl3NPd", "space_group": "C2/m", "property": "effective masses", "method": {"name": "r²SCAN+rVV10 without spin–orbit coupling or phonons, as the bare bands' conductivity masses, averaged over each edge's carriers at 300 K", "program": "The DFT code and BoltzTraP2 26.3.1"}, "notes": ["A carrier's mass is the harmonic mean over directions.", "The distance to the next band is the least at one k-point, among the states within 0.1 eV of the edge.", "A density-of-states mass gives the effective density of states at 300 K, and can lie under the conductivity mass where a band isn't parabolic.", "Values are capped at 50 mₑ. A heavier mass is only rough, and the interpolation's noise can make it far too light.", "Coordinates of k are in the reciprocal axes of the conventional cell."], "caution": "Some of these results are doubtful; see the notes after them.", "values": {"electron_mass_mₑ": 20, "electron_masses_by_direction_mₑ": {"along c": 7.4, "along b": "over 50", "normal to the bc plane": "over 50"}, "electron_density_of_states_mass_mₑ": 11, "effective_density_of_conduction_states_at_300_K_per_cm3": 8.9e+20, "conduction_bottom_at": "zone-boundary point k = (1, 0, −0.5)", "distance_to_the_next_conduction_band_eV": 0.12, "hole_mass_mₑ": "over 50", "hole_masses_by_direction_mₑ": {"along b": "over 50", "along c": "over 50", "normal to the bc plane": "over 50"}, "hole_density_of_states_mass_mₑ": 21, "effective_density_of_valence_states_at_300_K_per_cm3": 2.3e+21, "valence_top_at": "zone-boundary point k = (0.5, 0.5, 0)", "distance_to_the_next_valence_band_eV": 0.03}, "structure": {"cell": {"a": 14.985, "b": 12.067, "c": 8.554, "beta": 121.55}, "sites": [["N", "4i", 0.247, 0, 0.3004], ["H", "4i", 0.1312, 0, 0.8302], ["H", "4i", 0.1993, 0, 0.6552], ["H", "8j", 0.1148, 0.0731, 0.0774], ["H", "8j", 0.1277, 0.4048, 0.5006], ["H", "8j", 0.1367, 0.0727, 0.3483], ["H", "8j", 0.1367, 0.4119, 0.7135], ["H", "8j", 0.1759, 0.2256, 0.6454], ["H", "8j", 0.1974, 0.4268, 0.3375], ["H", "8j", 0.217, 0.2226, 0.1484], ["H", "8j", 0.2117, 0.2245, 0.3496], ["H", "8j", 0.2532, 0.4264, 0.0199], ["Pd", "4g", 0, 0.3587, 0], ["C", "4i", 0.1626, 0, 0.0988], ["C", "4i", 0.1874, 0, 0.3992], ["C", "4i", 0.2012, 0, 0.9676], ["C", "4i", 0.2532, 0, 0.6059], ["C", "8j", 0.182, 0.3997, 0.6484], ["C", "8j", 0.2369, 0.289, 0.7032], ["Cl", "4i", 0.4781, 0, 0.1626], ["Cl", "8j", 0.0158, 0.2306, 0.8181]], "relaxed_in": "r²SCAN+rVV10", "starting_structure": "a measured one from the Crystallography Open Database"}, "ground_state": {"method": "r²SCAN+rVV10", "program": "dft", "energy_above_hull_meV_per_atom": 72, "magnetic_order": "none"}, "notes_on_the_results": {"notes": ["Electrons, whose edge lies at the zone-boundary point k = (1, 0, −0.5): 7.42 mₑ along c, 77 along b and 520 normal to the bc plane, with a harmonic mean of 20.1. Their density-of-states mass, with all bands and valleys, is 10.8 mₑ. At the edge's own wavevector, the next band lies 0.16 eV higher. Among the states within 0.1 eV of the edge, that vertical distance falls to about 0.12 eV.", "Holes, whose edge lies at the zone-boundary point k = (0.5, 0.5, 0): 63 mₑ along b, 170 along c and 1200 normal to the bc plane, with a harmonic mean of 130. Their density-of-states mass, with all bands and valleys, is 20.5 mₑ. At the edge's own wavevector, the next band lies 0.05 eV lower. Among the states within 0.1 eV of the edge, that vertical distance falls to about 0.03 eV.", "The gap of these bands, 1.93 eV, is well under HSE06's with spin–orbit coupling, 3.32, so their edges may be other states than the real ones, or have other shapes.", "The remaining notes are on the crystal's structure and ground state.", "Its volume ends 5% smaller than in the measured structure from which it began. The calculation leaves out thermal and zero-point expansion.", "In our tests on crystals of molecules, so narrow a gap in r²SCAN+rVV10 was typically 25 to 40% narrower than HSE06's."], "on_the_method": {"known_error": "We have no test on crystals of molecules or on bands as narrow as its electrons' and holes', whose masses depend strongly on the functional, and whose real carriers often hop as small polarons."}}, "run_times": {"this_property": ["r²SCAN+rVV10 single point with band energies, 4 runs (66 atoms, 18 k-points): from 23 s (bands at 45 k-points) to 1.8 min (bands at 320 k-points) on 16 vCPUs (Intel Xeon), summing to 3.7 min.", "BoltzTraP2, band interpolation and Boltzmann transport (66 atoms, 9 bands, 37 irreducible k-points): 3 s on 4 vCPUs (AMD EPYC).", "Together these used 59 vCPU-minutes."]}}